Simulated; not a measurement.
{"material": "amorphous Sn₇₃Ga₂₇ oxide", "family": "amorphous oxide semiconductors", "design": {"base": "Sn", "second": "Ga", "second_percent": 27, "third": null, "third_percent": 0, "fourth": null, "fourth_percent": 0}, "nominal_atomic_percent": {"Ga": 9.42, "O": 65.1, "Sn": 25.48}, "method": "One cell of this glass, which learned potentials quenched from the melt and DFT then relaxed. One cell's values scatter about the glass's. Springs kept the hot anions from pairing. So fast a quench leaves more disorder than a real glass has, and the composition may really crystallise or unmix. VASP then calculated the cells in r²SCAN+rVV10 at one k-point, without spin. A cell counts as relaxed if no force is over 0.15 eV/Å. A learned potential proposes how the ions follow a strain or a field, and directions in which it slides are pinned. That can leave one cell's modulus a fifth too high. The moduli are Voigt's averages, an upper bound. Neighbours are counted within 1.32 times the cation's usual distance to its three nearest anions, and their means are over the cations. The mean bond length averages each kind of bond's median. The formation energy is from the elements' crystals and molecules, whose runs had their own cutoff and k-meshes, with no correction. The electrons' responses are plain r²SCAN's. The spectrum is of independent electrons on a finer mesh, with the empty bands raised by HSE06's shift. Tauc's line is fitted where α is 30,000 to 200,000 per cm, and no gap is given where it ends well below the cells' lowest transitions. The index is at 633 nm, from ε∞ in a finite field, with that spectrum's dispersion.", "check_against_measurements": {"summary": "Against measurements on dense films and bulk glasses of oxides and oxynitrides, this method's mean error, and its root-mean-square error in a change, were: density 1% low and 5% (45 cases); Young's modulus 18% low and 21% (29 cases); index 1% high and 3% (34 cases); dielectric constant κ 3% low and 37% (76 cases); Tauc gap 13% low and 23% (31 cases, and 1 with no value). Over amorphous materials of all sorts, they were 1% high and 2% for 50 bond lengths, and 1% high and 13% for 53 coordination numbers. No formation energy or thermal conductivity was compared.", "properties": {"density": {"bar": "met", "least_change_taken_as_resolved": "12%"}, "Young's modulus": {"bar": "missed, with an error in a change of 21% (23% among films), against a bar of 11% and 64% for predicting no change", "least_change_taken_as_resolved": "26%"}, "refractive index": {"bar": "missed, with an error in a change of 4.1% among films, against a bar of 3.5% and 19% for predicting no change", "least_change_taken_as_resolved": "7%"}, "dielectric constant κ": {"bar": "missed, with an error in a change of 37% (45% among films), against a bar of 15% and 90% for predicting no change", "least_change_taken_as_resolved": "57%"}, "mean bond length": {"bar": "missed, with an error in a change of 2.7% among films, against a bar of 2% and 22% for predicting no change", "least_change_taken_as_resolved": "4%"}, "mean coordination number": {"bar": "missed, with an error in a change of 13% (15% among films), against a bar of 10% and 69% for predicting no change", "least_change_taken_as_resolved": "17%"}}}, "atoms_in_the_cell": {"Ga": 10, "O": 67, "Sn": 26}, "density_g_per_cm3": 6.353, "youngs_modulus_gpa": 137.808, "mean_coordination": 5.556, "mean_bond_length_angstrom": 2.031, "formation_energy_ev_per_atom": -1.809, "bulk_modulus_gpa": 132.595, "shear_modulus_gpa": 51.933, "failures": [], "structure_from_the_learned_potential": {"cubic_cell_side_angstrom": 10.838, "positions_angstrom": {"Ga": [[4.572, 9.004, 5.703], [2.152, 0.64, 5.548], [2.047, 6.282, 6.294], [0.144, 5.698, 3.676], [2.409, 4.084, 0.941], [9.216, 10.364, 1.168], [4.837, 5.378, 8.096], [4.359, 0.412, 8.112], [9.934, 2.119, 7.85], [7.296, 0.866, 7.408]], "O": [[4.001, 2.441, 4.761], [2.011, 7.73, 0.022], [2.606, 5.191, 4.839], [1.34, 7.011, 2.972], [4.293, 8.351, 10.029], [3.707, 5.87, 1.234], [1.505, 9.614, 8.921], [3.905, 3.185, 0.333], [1.244, 2.431, 1.448], [0.23, 0.124, 0.634], [9.554, 4.364, 8.479], [7.917, 9.767, 10.75], [6.151, 1.16, 2.09], [3.026, 7.911, 5.243], [0.098, 6.332, 5.386], [6.116, 7.841, 6.257], [2.766, 1.3, 8.36], [3.798, 10.729, 5.182], [7.015, 7.718, 9.213], [4.671, 7.507, 2.987], [3.555, 6.584, 7.559], [9.874, 2.999, 6.242], [5.573, 1.514, 7.177], [5.18, 0.262, 9.8], [8.426, 6.573, 6.844], [7.411, 7.277, 1.196], [8.398, 4.695, 5.173], [2.781, 0.495, 0.12], [0.039, 9.689, 3.395], [3.964, 3.829, 7.486], [3.687, 1.025, 2.402], [7.349, 6.873, 3.766], [0.515, 2.489, 9.044], [9.431, 8.574, 8.609], [1.096, 4.841, 7.227], [5.905, 4.832, 2.308], [8.238, 9.817, 2.829], [0.878, 5.108, 0.996], [8.362, 0.833, 5.869], [10.584, 0.359, 8.079], [8.819, 1.372, 1.079], [2.532, 9.358, 2.354], [3.081, 3.928, 2.71], [9.644, 1.406, 3.672], [1.238, 7.592, 7.482], [1.743, 2.348, 6.161], [4.056, 9.491, 7.536], [9.76, 6.194, 2.396], [8.262, 1.895, 8.657], [6.859, 10.049, 8.017], [6.111, 2.612, 10.491], [9.986, 8.618, 0.884], [1.548, 1.231, 3.862], [5.138, 5.735, 9.774], [8.532, 3.618, 2.789], [0.262, 3.851, 3.675], [9.836, 3.455, 0.197], [5.265, 5.09, 4.902], [1.117, 9.968, 5.803], [2.072, 4.385, 9.711], [6.321, 4.726, 7.126], [10.138, 6.47, 10.312], [6.524, 2.343, 4.733], [5.415, 9.245, 1.211], [7.554, 4.649, 0.301], [5.848, 9.75, 4.269], [9.296, 9.13, 6.051]], "Sn": [[0.429, 7.1, 1.107], [4.714, 1.341, 0.664], [3.704, 7.968, 1.159], [8.502, 2.71, 4.713], [6.587, 8.526, 2.755], [0.087, 4.663, 9.9], [1.211, 0.594, 9.672], [7.869, 5.501, 2.192], [5.464, 4.51, 0.36], [2.111, 3.215, 4.295], [6.071, 9.342, 10.048], [8.659, 7.831, 10.419], [5.132, 0.873, 3.81], [9.895, 5.081, 6.639], [5.273, 3.288, 6.034], [9.316, 10.381, 4.46], [8.054, 2.685, 10.565], [6.907, 6.044, 5.578], [7.803, 8.399, 7.381], [1.642, 8.727, 4.072], [2.148, 3.252, 7.978], [2.837, 8.126, 8.697], [1.824, 0.457, 1.944], [4.164, 5.537, 3.274], [0.08, 9.279, 7.45], [10.196, 2.685, 2.058]]}}, "structure_relaxed_by_dft": {"cubic_cell_side_angstrom": 10.827, "positions_angstrom": {"Ga": [[4.567, 8.982, 5.71], [2.141, 0.632, 5.559], [2.054, 6.289, 6.29], [0.157, 5.689, 3.669], [2.406, 4.076, 0.941], [9.198, 10.355, 1.157], [4.844, 5.383, 8.094], [4.352, 0.406, 8.099], [9.928, 2.117, 7.828], [7.288, 0.866, 7.395]], "O": [[3.996, 2.428, 4.771], [2.004, 7.715, 0.016], [2.59, 5.186, 4.823], [1.352, 7.008, 2.961], [4.29, 8.332, 10.028], [3.692, 5.866, 1.239], [1.507, 9.611, 8.921], [3.905, 3.169, 0.329], [1.247, 2.423, 1.439], [0.226, 0.123, 0.631], [9.538, 4.368, 8.466], [7.9, 9.76, 10.724], [6.154, 1.181, 2.105], [3.022, 7.881, 5.238], [0.102, 6.348, 5.378], [6.1, 7.825, 6.248], [2.76, 1.303, 8.351], [3.788, 10.699, 5.187], [6.999, 7.7, 9.194], [4.668, 7.501, 2.989], [3.551, 6.585, 7.561], [9.874, 3.01, 6.223], [5.561, 1.518, 7.166], [5.179, 0.263, 9.79], [8.423, 6.572, 6.835], [7.394, 7.276, 1.193], [8.394, 4.698, 5.159], [2.784, 0.485, 0.12], [0.05, 9.684, 3.385], [3.958, 3.838, 7.47], [3.691, 1.0, 2.406], [7.332, 6.868, 3.765], [0.515, 2.493, 9.042], [9.415, 8.566, 8.603], [1.096, 4.84, 7.212], [5.893, 4.825, 2.312], [8.233, 9.8, 2.826], [0.871, 5.105, 1.005], [8.368, 0.838, 5.86], [10.578, 0.361, 8.061], [8.805, 1.377, 1.063], [2.537, 9.342, 2.353], [3.093, 3.902, 2.71], [9.641, 1.402, 3.657], [1.216, 7.572, 7.498], [1.727, 2.347, 6.159], [4.045, 9.466, 7.543], [9.745, 6.205, 2.401], [8.255, 1.893, 8.646], [6.835, 10.035, 7.992], [6.113, 2.601, 10.478], [9.972, 8.612, 0.875], [1.547, 1.221, 3.858], [5.144, 5.733, 9.78], [8.529, 3.622, 2.784], [0.264, 3.839, 3.663], [9.831, 3.463, 0.196], [5.255, 5.079, 4.903], [1.113, 9.937, 5.804], [2.078, 4.398, 9.698], [6.333, 4.718, 7.124], [10.125, 6.465, 10.289], [6.529, 2.343, 4.738], [5.405, 9.25, 1.213], [7.551, 4.659, 0.3], [5.855, 9.741, 4.274], [9.279, 9.124, 6.04]], "Sn": [[0.418, 7.094, 1.105], [4.72, 1.328, 0.671], [3.698, 7.957, 1.164], [8.505, 2.714, 4.698], [6.576, 8.521, 2.753], [0.09, 4.662, 9.885], [1.213, 0.601, 9.668], [7.858, 5.503, 2.194], [5.463, 4.494, 0.364], [2.108, 3.202, 4.292], [6.058, 9.327, 10.031], [8.641, 7.817, 10.403], [5.13, 0.872, 3.817], [9.889, 5.092, 6.63], [5.271, 3.286, 6.032], [9.312, 10.369, 4.448], [8.053, 2.702, 10.543], [6.901, 6.037, 5.571], [7.789, 8.389, 7.369], [1.643, 8.713, 4.071], [2.148, 3.255, 7.971], [2.819, 8.109, 8.712], [1.821, 0.45, 1.943], [4.151, 5.531, 3.278], [0.075, 9.267, 7.453], [10.184, 2.675, 2.045]]}}, "run_times": ["melt and quench on the learned potential PET-MAD-S 1.6 (with VASP's single points, to correct its pressure), 6 runs (98 to 103 atoms): 2,339 to 4,729 s each on 16 vCPUs (AMD EPYC, Intel Xeon).", "r²SCAN+rVV10 relaxation in VASP, 6 runs (98 to 103 atoms): 609 to 4,487 s each on 16 vCPUs (AMD EPYC, Intel Xeon).", "r²SCAN response to a field in VASP, 4 runs (98 to 103 atoms): 1,209 to 3,375 s each on 16 vCPUs (AMD EPYC, Intel Xeon).", "r²SCAN+rVV10 force constants in VASP, 4 runs (98 to 103 atoms): 1,051 to 2,088 s each on 16 vCPUs (AMD EPYC, Intel Xeon).", "r²SCAN+rVV10 elastic constants in VASP, 6 runs (98 to 103 atoms): 2,104 to 2,984 s each on 16 vCPUs (AMD EPYC, Intel Xeon).", "HSE06 levels in VASP, 4 runs (98 to 103 atoms): 263 to 759 s each on 16 vCPUs (AMD EPYC, Intel Xeon).", "r²SCAN optical spectrum in VASP, 4 runs (98 to 103 atoms): 1,130 to 2,201 s each on 16 vCPUs (AMD EPYC, Intel Xeon)."]}